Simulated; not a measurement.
{"material": "amorphous Si₇₆Na₂₄ oxide", "nominal_atomic_percent": {"Na": 9.09, "O": 62.12, "Si": 28.79}, "how_its_cells_were_made": "The learned potential PET-MAD-S 1.6 cooled 6 melts of about 100 atoms (starting temperature 3600 to 4400 K) at 79 to 96 K/ps, with its pressure corrected to DFT's, to 45% of their starting temperature, and then to 300 K in a few ps. VASP, in r²SCAN+rVV10 without spin, then relaxed each glass's atoms and volume at 0 K. Springs kept the hot anions from pairing. So fast a quench leaves more disorder than a real glass has, and the composition may really crystallise or unmix.", "cell": "Number 1 of 6. One cell's values scatter about the glass's.", "atoms_in_the_cell": {"Na": 10, "O": 63, "Si": 29}, "structure": {"method": "A learned potential's quench, last relaxed in r²SCAN+rVV10 by our DFT code.", "cubic_cell_side_angstrom": 11.174, "positions_angstrom": {"Na": [[2.64, 3.06, 1.46], [8.24, 8.67, 5.45], [1.96, 0.24, 11.15], [0.12, 3.66, 5.9], [10.51, 6.88, 6.58], [4.75, 9.08, 0.35], [3.16, 3.19, 9.45], [5.61, 2.04, 1.96], [4.28, 10.41, 2.92], [0.85, 1.91, 8.47]], "O": [[0.72, 5.03, 0.33], [1.98, 6.7, 7.18], [3.71, 4.42, 4.25], [10.09, 0.02, 10.29], [5.91, 8.66, 6.93], [6.01, 7.68, 4.42], [10.68, 1.68, 6.7], [6.75, 4.35, 7.12], [5.11, 6.18, 6.41], [2.16, 6.54, 4.59], [6.84, 8.08, 9.33], [8.6, 9.85, 0.87], [8.57, 7.58, 7.31], [4.34, 0.35, 7.02], [8.61, 0.07, 5.66], [1.2, 7.31, 1.48], [6.11, 10.88, 1.51], [2.73, 9.55, 1.34], [0.79, 9.18, 3.2], [4.95, 2.17, 5.09], [10.13, 3.95, 10.06], [2.37, 2.36, 5.07], [1.09, 1.59, 2.82], [0.17, 9.63, 0.73], [4.69, 6.48, 0.03], [10.11, 0.55, 1.76], [5.68, 1.38, 9.14], [8.56, 3.15, 5.78], [5.03, 10.06, 9.1], [10.16, 10.48, 7.63], [10.93, 10.7, 5.08], [1.51, 4.09, 7.86], [2.29, 10.94, 4.44], [9.27, 8.9, 9.5], [6.71, 1.35, 6.83], [8.3, 6.9, 3.61], [8.79, 6.31, 9.67], [10.04, 2.29, 3.82], [3.76, 6.3, 2.45], [8.4, 4.3, 3.4], [6.22, 5.92, 2.22], [4.98, 5.1, 8.88], [2.61, 5.82, 9.58], [3.61, 1.41, 2.82], [1.55, 4.92, 2.72], [1.24, 2.54, 10.74], [10.55, 3.06, 1.36], [7.9, 11.13, 8.81], [8.09, 2.59, 8.48], [10.27, 5.53, 4.88], [6.05, 11.03, 4.89], [4.33, 7.66, 8.88], [0.06, 6.1, 8.79], [4.1, 3.81, 6.8], [4.59, 4.04, 1.13], [7.54, 1.74, 3.79], [3.09, 0.83, 9.33], [9.38, 4.68, 7.68], [6.72, 8.41, 2.01], [7.98, 10.25, 3.37], [1.24, 8.74, 5.73], [3.74, 8.25, 5.68], [10.24, 5.88, 2.23]], "Si": [[5.26, 4.85, 7.3], [4.16, 6.26, 9.69], [1.55, 5.58, 8.33], [5.23, 7.67, 5.83], [10.02, 10.56, 0.63], [9.36, 10.43, 9.03], [3.74, 3.21, 5.32], [0.1, 3.57, 11.16], [9.88, 5.25, 9.12], [4.83, 5.56, 1.42], [5.43, 0.91, 5.97], [7.12, 1.3, 8.39], [6.8, 7.17, 3.04], [10.73, 1.87, 2.42], [2.81, 5.55, 3.51], [7.32, 9.94, 1.88], [1.31, 8.92, 1.68], [4.43, 0.37, 8.68], [7.59, 0.23, 4.42], [2.38, 1.28, 3.78], [8.38, 7.68, 8.86], [9.38, 5.64, 3.6], [0.59, 5.84, 1.71], [5.57, 8.65, 8.53], [10.14, 0.28, 6.29], [2.3, 7.53, 5.84], [8.2, 3.66, 7.26], [8.6, 2.93, 4.2], [1.04, 9.9, 4.61]]}}, "density": {"method": "The volume that VASP's r²SCAN+rVV10 gave after the learned potential's quench.", "known_error": "It was 4% from the measured density (root mean square) in 45 oxide glasses and dense films.", "g_per_cm3": 2.44}, "thermal_conductivity": {"method": "Calculated by the harmonic theory of Allen and Feldman, in r²SCAN+rVV10 without spin, by our plane-wave PAW DFT code. That relaxed the cell's atoms again at its volume, to 0.003 eV/Å, and found its force constants by perturbation theory, at 500 eV and Γ. They were interpolated to 4×4×4 wavevectors, with the long-ranged forces of the Born charges. A mode's diffusivity sums its couplings to the others by the heat flux, and we gave that sum's delta function a Gaussian's standard deviation of 1.3 meV, which is four spacings of the lower half of the modes. The modes have Bose–Einstein statistics, and the structure is frozen at every temperature. Anharmonicity, the long free paths of sound waves, any electrons' heat and a film's interfaces are left out.", "known_error": "It usually reads low, and it failed its check on films. For about 55 bulk oxide glasses at room temperature, it gave a median 0.8 of the measured value, and 0.65 to 1.1 for eight in ten. About a quarter of those were measured as diffusivities, which we multiplied by our own heat capacities. For 19 oxide and nitride films the median was 0.8 too, but that range was 0.5 to 1.6, and it predicted the changes between one laboratory's films no better than assuming none. In–Zn and In–Ga–Zn oxides read 0.45 to 0.75, and no oxide of Hf or Zr could be checked. Other temperatures are nearly unchecked, and the cold values can be much lower still, as Si₃N₄'s was at 100 K.", "at_300_k_w_per_m_k": 0.94, "along_x_y_and_z_at_300_k_w_per_m_k": [0.984, 0.954, 0.883], "by_temperature_w_per_m_k": {"100 K": 0.481, "150 K": 0.661, "200 K": 0.785, "250 K": 0.873, "300 K": 0.94, "400 K": 1.03, "500 K": 1.09, "600 K": 1.13}}, "dielectric_response": {"method": "Perturbation theory in r²SCAN+rVV10 by our DFT code, on a shifted 2×2×2 mesh, with the ions' part from the harmonic modes at Γ. One soft mode can dominate that part in a cell.", "known_error": "These weren't themselves checked against measurements. In 356 oxide cells both constants were a median 2% above those of a method in VASP, whose static constant erred by about 25% against measured oxides. That one was 1.6 to 1.8 times too high for five of nine films with much La or Zr, and only 0.4 to 0.6 of the four highest measured constants, those of Nb₂O₅, SrTa₂O₆, LaLuO₃ and a bismuth borate.", "electronic_dielectric_constant": 2.27, "static_dielectric_constant": 5.37, "mean_born_charges_e": {"Na": 1.09, "O": -1.62, "Si": 3.15}}, "run_times": ["r²SCAN+rVV10 relaxation, perturbation theory with a field and Allen–Feldman sums in our DFT code (102 atoms): 436 s on 16 vCPUs (AMD EPYC)."]}